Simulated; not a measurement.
{"formula": "Bi2CoSnO6", "space_group": "P2_1/c", "property": "magnetic ordering temperature, exchange couplings and magnons", "method": {"name": "r²SCAN+U (U = 2.3 eV on Co) fit to collinear orders' energies, with a classical Monte Carlo", "program": "The DFT code and UppASD 6.0.2", "known_error": "On oxides and fluorides with a U it was mostly too low, and came within a quarter of the measured ordering temperature for 7 of 9 in our first test but only 1 of 11 in a second, where it gave 0.1 to 2 times the measured one, and it was far too high for a ferromagnetic iodide."}, "notes": ["The couplings are from the energies of collinear orders, with the relaxed crystal held. 17 runs were made, in cells of up to 40 atoms. The k-meshes have 16 to 36 points.", "The Curie–Weiss temperature is much rougher than an ordering temperature, and can have the wrong sign where couplings compete.", "A coupling's neighbours are the number of such pairs that an atom of its first site has, on average.", "With the same couplings, quantum spins S would have mean-field and Curie–Weiss temperatures (S + 1)/S times as large as these classical ones.", "With a U the couplings and magnons may still be too strong. Classical spins order too low, which can hide that in the temperature.", "The values leave out spin–orbit coupling.", "The remaining notes are on the crystal's structure and ground state.", "In our tests on oxides, the gap in r²SCAN with a U missed measured ones by 0.5 eV on average, and was about as often too wide as too narrow.", "With spin–orbit coupling a gap in r²SCAN+U is usually too narrow, so it needn't be nearer the real one than the gap without.", "r²SCAN+U can choose the wrong magnetic order, or give one to a crystal that really has none."], "caution": "Some of these results are doubtful; see the notes after them.", "values": {"neel_temperature_K": 4.1, "mean_field_temperature_K": 8.6, "curie_weiss_temperature_K": -19, "model_keeps_the_order": true, "magnon_bandwidth_meV": 2.5, "fastest_magnon_speed_km_per_s": 1.5, "mean_spins_with_what_they_induce_μB": {"Co": 3.0}, "chief_couplings": [{"pair": "Co–Co", "distance_Å": 5.52, "neighbours": 2, "spins": "opposed", "J_meV": -0.44}, {"pair": "Co–Co", "distance_Å": 5.63, "neighbours": 4, "spins": "half opposed", "J_meV": -0.4}, {"pair": "Co–Co", "distance_Å": 5.67, "neighbours": 4, "spins": "half opposed", "J_meV": -0.35}, {"pair": "Co–Co", "distance_Å": 5.89, "neighbours": 2, "spins": "opposed", "J_meV": -0.6}, {"pair": "Co–Co", "distance_Å": 7.91, "neighbours": 2, "spins": "parallel", "J_meV": 0.01}, {"pair": "Co–Co", "distance_Å": 8.08, "neighbours": 2, "spins": "parallel", "J_meV": 0.07}]}, "structure": {"cell": {"a": 5.52, "b": 5.895, "c": 9.603, "beta": 124.59}, "sites": [["Bi", "4e", 0.2408, 0.0475, 0.751], ["Co", "2a", 0, 0, 0], ["Sn", "2d", 0.5, 0, 0.5], ["O", "4e", 0.1361, 0.1825, 0.4506], ["O", "4e", 0.2743, 0.696, 0.4475], ["O", "4e", 0.3668, 0.0367, 0.2507]], "relaxed_in": "r²SCAN+U (U = 2.3 eV on Co)", "starting_structure": "a calculated one from the Alexandria database"}, "ground_state": {"method": "r²SCAN+U", "program": "dft", "energy_above_hull_meV_per_atom": 50, "magnetic_order": "antiferromagnetic"}, "notes_on_the_results": {"notes": ["They are fitted to E = −Σ J e·e over pairs of unit vectors, so a positive J favours parallel spins. There are 6 couplings, out to 8.1 Å, which take in those of longer bonds. The fit has no separate term for one bond within that reach, at 8.08 Å, so its coupling is either missing or taken in by others. The fit misses the energies by 0.01 meV per spin, where those energies span 3.6 meV per spin.", "All of one atom's couplings add up to: Co +2.23 meV. In such a sum each counts as positive where it favours this order. In the model, parallel spins lie 3.6 meV per spin above this order, with the structure held.", "In the model this order is stable against every small turn, so no spiral, canting or other order lies lower.", "Couplings that oppose this order cancel 40% of those that favour it. The Monte Carlo's figure is sensitive to errors in that share.", "The magnons are from linear spin-wave theory without anisotropy. The lowest branch's long waves travel at up to 0.57 km/s. Another branch, with little or no gap, reaches 1.5 km/s, by the same theory in our own scripts. The second is taken as the magnons' speed.", "The remaining notes are on the crystal's structure and ground state.", "The ground state's band edges weren't searched for again with spin–orbit coupling, so its gap with that may be too wide."]}, "run_times": {"this_property": ["r²SCAN+U single point, 16 runs (spin-polarised): from 12 s (20 atoms, 36 k-points) to 21 s (40 atoms, 18 k-points) on 16 vCPUs (AMD EPYC), summing to 4.7 min.", "r²SCAN+U single point (20 atoms, 36 k-points, spin-polarised): 27 s on 4 vCPUs (AMD EPYC).", "UppASD, classical Heisenberg Monte Carlo temperature scan with the model's ground state and spin waves (4 spins and 32 couplings per cell, supercells of some thousands of spins): 17 s on 16 vCPUs (Intel Xeon).", "Together these used 82 vCPU-minutes."]}}